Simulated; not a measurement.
{"material": "amorphous La₀.₇B₀.₃O₁.₅ on GaN", "family": "amorphous insulators on GaN and silicon carbide", "design": {"channel": "GaN", "host": "La", "guest": "B", "share": 0.3, "nitrogen": 0}, "what": "one cell of amorphous La₀.₇B₀.₃O₁.₅", "formula": "La28B12O60", "method": "Quenched from the melt with the learned potential PET-MAD, which also gave the vibrations, and relaxed with its cell in r²SCAN (our DFT code). The gap with vibrations is from one snapshot, so its difference from the gap at rest is noisy. A gap is at Γ. It passes over one filled level for every 20 anions, and up to as many empty ones that are spread over fewer than ten atoms. The optical permittivity is from r²SCAN in VASP.", "check_against_measurements": {"summary": "Barriers for holes were compared with 18 photoemission values from three groups, mostly of simple oxides on GaN. A change of insulator within one group's values was 0.63 eV off, against 1.03 eV for predicting no change, but among the metal oxides alone it was hardly better than predicting no change. Barriers for electrons failed the same check (1.6 eV off, no better than no change), and oxynitrides, the interface's own dipole and the other properties are unchecked.", "properties": {"barrier for holes": {"bar": "missed, with an error in a change of 0.63 eV, where 0.5 was allowed and predicting no change gives 1.03", "least_change_taken_as_resolved": "0.65 eV"}}, "failed": {"barrier for electrons": "an error in a change of 1.63 eV, against a bar of 0.50 and 1.60 for predicting no change"}}, "known_limit": "Against 12 measured cases on GaN and SiC, ten of this method's conduction edges were within about 0.8 eV, as often high as low. MgO's was about 3 eV too low, and that of an oxide of Al and Ti 1.5 eV too high. So a change in the barrier for electrons between insulators was no better than predicting none.", "caveats": ["By our own rule, a cell is partly crystallised if its cations' strongest Bragg peak is over half a perfect crystal's. Glassy ones have 0.15 to 0.4 of it, and some lie between.", "The hybrid's gaps of these glasses can miss those of real films by about 2 eV either way. Silica's is 9.9 eV against a measured 8.9 (Afanas'ev and Stesmans, 2000), and MgO's barriers on GaN are 2.3 eV for holes and 0.1 for electrons, against a measured 1.2 and 2.8 (Supardan and colleagues, 2019)."], "quench_ps": 13.8, "partly_crystallised": false, "density_g_cm3": 5.401, "optical_permittivity_zz": 3.719, "gap_ev": {"r2scan": 4.206, "hse06": 5.31, "dielectric_dependent_pbe0": 6.228, "dielectric_dependent_pbe0_with_vibrations": 5.691}, "cations": {"B": {"anions_around": 3.0, "median_bond_angstrom": 1.381}, "La": {"anions_around": 7.0, "median_bond_angstrom": 2.513}}, "largest_force_left_ev_angstrom": 0.05, "structure_from_learned_potential": {"lattice_angstrom": [[11.54, 0.0, 0.0], [0.0, 11.54, 0.0], [0.0, 0.0, 11.54]], "sites_fractional": [["O", 0.409, 0.3927, 0.541], ["B", 0.19, 0.191, 0.4945], ["La", 0.9906, 0.7199, 0.5887], ["B", 0.2354, 0.1219, 0.8881], ["O", 0.3188, 0.6144, 0.3492], ["O", 0.9122, 0.3357, 0.9067], ["O", 0.4501, 0.8977, 0.9723], ["B", 0.7725, 0.9575, 0.9353], ["B", 0.8493, 0.4351, 0.9239], ["La", 0.4327, 0.2041, 0.6821], ["O", 0.8693, 0.03, 0.9197], ["O", 0.6407, 0.5798, 0.1785], ["La", 0.3373, 0.349, 0.9406], ["La", 0.1915, 0.9777, 0.6511], ["O", 0.1661, 0.0293, 0.8616], ["O", 0.0034, 0.9236, 0.6108], ["O", 0.7844, 0.853, 0.9861], ["O", 0.9589, 0.9962, 0.1714], ["La", 0.6417, 0.4013, 0.0762], ["O", 0.6085, 0.8827, 0.3705], ["La", 0.2736, 0.7966, 0.2372], ["B", 0.3379, 0.4316, 0.6272], ["O", 0.8422, 0.1898, 0.2794], ["O", 0.1709, 0.4649, 0.9125], ["O", 0.3732, 0.4184, 0.7423], ["La", 0.172, 0.6679, 0.8514], ["O", 0.6414, 0.9607, 0.6138], ["La", 0.801, 0.5718, 0.3079], ["O", 0.0094, 0.0135, 0.3679], ["La", 0.2368, 0.1952, 0.203], ["O", 0.242, 0.4078, 0.188], ["O", 0.0913, 0.7288, 0.1418], ["La", 0.5221, 0.8659, 0.7709], ["O", 0.2995, 0.8684, 0.4517], ["O", 0.6935, 0.211, 0.0256], ["O", 0.1848, 0.7668, 0.6767], ["O", 0.2518, 0.8335, 0.011], ["La", 0.0608, 0.3897, 0.7161], ["O", 0.8887, 0.5251, 0.9897], ["O", 0.4005, 0.9972, 0.6735], ["O", 0.4893, 0.4793, 0.9675], ["La", 0.5502, 0.5341, 0.7831], ["La", 0.9349, 0.1977, 0.4804], ["O", 0.3657, 0.7515, 0.8604], ["La", 0.7202, 0.2368, 0.8117], ["O", 0.7966, 0.769, 0.685], ["B", 0.9976, 0.6808, 0.1959], ["O", 0.2321, 0.4817, 0.6056], ["O", 0.0007, 0.5767, 0.7457], ["B", 0.3534, 0.827, 0.9522], ["O", 0.8335, 0.372, 0.1806], ["O", 0.4503, 0.9196, 0.244], ["La", 0.848, 0.9785, 0.6985], ["O", 0.6454, 0.9334, 0.1741], ["O", 0.6118, 0.3489, 0.6878], ["O", 0.005, 0.3967, 0.5318], ["O", 0.4461, 0.1608, 0.2831], ["O", 0.8914, 0.7337, 0.2011], ["O", 0.4101, 0.6898, 0.1339], ["La", 0.662, 0.7446, 0.5307], ["O", 0.4991, 0.695, 0.6485], ["O", 0.0073, 0.5667, 0.2426], ["O", 0.7369, 0.4433, 0.8804], ["O", 0.013, 0.7885, 0.8728], ["O", 0.6272, 0.6952, 0.8783], ["La", 0.6167, 0.3667, 0.4876], ["La", 0.8262, 0.9124, 0.315], ["La", 0.5909, 0.7458, 0.0666], ["La", 0.1403, 0.4729, 0.3987], ["O", 0.2889, 0.1385, 0.9959], ["B", 0.6713, 0.0504, 0.5386], ["La", 0.31, 0.6895, 0.5406], ["O", 0.1126, 0.1726, 0.5836], ["B", 0.567, 0.912, 0.261], ["O", 0.2989, 0.145, 0.5092], ["B", 0.0465, 0.0045, 0.2578], ["O", 0.8035, 0.3611, 0.3848], ["O", 0.8355, 0.7442, 0.4305], ["B", 0.4881, 0.2583, 0.2345], ["La", 0.0595, 0.4396, 0.0798], ["O", 0.4569, 0.2801, 0.1181], ["La", 0.84, 0.6878, 0.867], ["O", 0.671, 0.9947, 0.8809], ["O", 0.5542, 0.3437, 0.2835], ["O", 0.7787, 0.0408, 0.4877], ["O", 0.255, 0.2069, 0.8042], ["O", 0.5073, 0.2014, 0.8653], ["O", 0.6586, 0.5579, 0.4592], ["La", 0.4341, 0.0092, 0.4416], ["O", 0.5948, 0.1409, 0.5237], ["O", 0.1559, 0.246, 0.3939], ["O", 0.8541, 0.1823, 0.6723], ["La", 0.0631, 0.916, 0.0085], ["La", 0.4182, 0.5182, 0.2197], ["B", 0.8232, 0.3065, 0.2811], ["O", 0.0711, 0.2441, 0.1068], ["La", 0.8869, 0.1747, 0.0782], ["O", 0.117, 0.6522, 0.462], ["O", 0.159, 0.995, 0.2182], ["La", 0.5215, 0.087, 0.0279]]}, "structure_after_r2scan": {"lattice_angstrom": [[11.633, -0.209, -0.271], [-0.209, 11.116, 0.098], [-0.271, 0.098, 11.849]], "sites_fractional": [["O", 0.4009, 0.3938, 0.5488], ["B", 0.1979, 0.2011, 0.5044], ["La", 0.9921, 0.74, 0.5699], ["B", 0.1978, 0.115, 0.8905], ["O", 0.3081, 0.6046, 0.335], ["O", 0.9134, 0.3351, 0.9363], ["O", 0.4408, 0.8923, 0.9525], ["B", 0.7844, 0.9365, 0.9519], ["B", 0.8565, 0.4409, 0.9376], ["La", 0.4492, 0.1937, 0.694], ["O", 0.865, 0.0297, 0.9323], ["O", 0.6568, 0.5786, 0.1665], ["La", 0.3307, 0.3413, 0.9389], ["La", 0.2003, 0.9953, 0.6692], ["O", 0.1124, 0.0343, 0.8539], ["O", 0.0129, 0.9549, 0.6015], ["O", 0.8223, 0.8272, 0.9892], ["O", 0.9657, 0.9945, 0.1671], ["La", 0.637, 0.3876, 0.0725], ["O", 0.6026, 0.8929, 0.3658], ["La", 0.2838, 0.801, 0.2261], ["B", 0.329, 0.4256, 0.6301], ["O", 0.82, 0.1599, 0.2885], ["O", 0.1648, 0.4586, 0.8906], ["O", 0.3639, 0.4, 0.7424], ["La", 0.1663, 0.6645, 0.8208], ["O", 0.6674, 0.0598, 0.6942], ["La", 0.7994, 0.5578, 0.3094], ["O", 0.0144, 0.0055, 0.3612], ["La", 0.228, 0.2015, 0.2038], ["O", 0.2724, 0.4065, 0.1317], ["O", 0.0906, 0.7166, 0.1398], ["La", 0.5364, 0.8603, 0.7683], ["O", 0.3271, 0.8537, 0.412], ["O", 0.7043, 0.2002, 0.0242], ["O", 0.1904, 0.7792, 0.6582], ["O", 0.2443, 0.8128, 0.9769], ["La", 0.0425, 0.3791, 0.7017], ["O", 0.9057, 0.542, 0.9853], ["O", 0.4166, 0.9766, 0.6531], ["O", 0.4875, 0.4777, 0.9689], ["La", 0.5409, 0.5259, 0.7815], ["La", 0.9388, 0.1868, 0.484], ["O", 0.3707, 0.7265, 0.8485], ["La", 0.7323, 0.2361, 0.8159], ["O", 0.7825, 0.7962, 0.6755], ["B", 0.9991, 0.6756, 0.2027], ["O", 0.2286, 0.4847, 0.6073], ["O", 0.9855, 0.5791, 0.7186], ["B", 0.3504, 0.8095, 0.9305], ["O", 0.8035, 0.3553, 0.2023], ["O", 0.462, 0.9681, 0.2286], ["La", 0.8818, 0.9902, 0.7222], ["O", 0.6499, 0.9199, 0.1737], ["O", 0.6162, 0.35, 0.6861], ["O", 0.9923, 0.3957, 0.5114], ["O", 0.4139, 0.2099, 0.3196], ["O", 0.9036, 0.7384, 0.22], ["O", 0.4349, 0.7112, 0.1439], ["La", 0.6566, 0.7465, 0.5171], ["O", 0.506, 0.6889, 0.6404], ["O", 0.0034, 0.5558, 0.2435], ["O", 0.7448, 0.4468, 0.8887], ["O", 0.0074, 0.7967, 0.8407], ["O", 0.6338, 0.691, 0.8639], ["La", 0.5942, 0.3643, 0.4829], ["La", 0.8261, 0.9162, 0.3099], ["La", 0.6093, 0.7411, 0.0507], ["La", 0.1304, 0.4719, 0.3972], ["O", 0.2116, 0.1538, 0.0004], ["B", 0.6792, 0.0803, 0.5784], ["La", 0.3101, 0.6927, 0.5295], ["O", 0.1244, 0.2032, 0.5931], ["B", 0.5682, 0.9236, 0.2558], ["O", 0.2952, 0.1368, 0.5273], ["B", 0.0515, 0.9961, 0.2551], ["O", 0.7781, 0.3288, 0.3992], ["O", 0.8288, 0.7447, 0.4308], ["B", 0.4791, 0.263, 0.2396], ["La", 0.0812, 0.464, 0.0716], ["O", 0.46, 0.2403, 0.1251], ["La", 0.8388, 0.677, 0.8348], ["O", 0.6695, 0.9507, 0.9249], ["O", 0.5576, 0.3544, 0.2683], ["O", 0.7733, 0.039, 0.5276], ["O", 0.2735, 0.1599, 0.8112], ["O", 0.5165, 0.2039, 0.8754], ["O", 0.6464, 0.5598, 0.4391], ["La", 0.4326, 0.0251, 0.4322], ["O", 0.592, 0.1421, 0.522], ["O", 0.1665, 0.2486, 0.4007], ["O", 0.8928, 0.2123, 0.6893], ["La", 0.0469, 0.8946, 0.0054], ["La", 0.4279, 0.5271, 0.2159], ["B", 0.795, 0.2798, 0.2963], ["O", 0.0557, 0.2878, 0.1683], ["La", 0.8921, 0.1832, 0.0949], ["O", 0.1139, 0.6608, 0.4574], ["O", 0.1633, 0.9878, 0.2226], ["La", 0.538, 0.069, 0.0314]]}, "run_times": ["r²SCAN and HSE06 on the channel's crystal in our DFT code (4 atoms): 11 s on 16 vCPUs (Intel Xeon).", "melt, quench and vibrations of the glass with PET-MAD, 6 runs (100 atoms): 1,218 to 2,133 s each on 4 vCPUs (AMD EPYC, Intel Xeon).", "r²SCAN relaxation of the glass in our DFT code, 6 runs (100 atoms): 133 to 934 s each on 16 vCPUs (AMD EPYC, Intel Xeon).", "levels of the glass in our DFT code, once with HSE06 and twice with dielectric-dependent PBE0, 6 runs (100 atoms): 219 to 405 s each on 16 vCPUs (AMD EPYC, Intel Xeon).", "melt and quench of the insulator on the channel with PET-MAD, 10 runs (277 atoms): 961 to 1,580 s each on 16 vCPUs (AMD EPYC, Intel Xeon).", "r²SCAN relaxation of the stack in our DFT code, 10 runs (367 atoms): 563 to 1,688 s each on 16 vCPUs (Intel Xeon)."]}